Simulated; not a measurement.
{"formula": "AlN", "crystal": "AlN", "space_group": "P6_3mc", "property": "how much a point defect lowers the lattice thermal conductivity", "of": {"defect": "H on N's site", "site": "2b (0.3333, 0.6667, 0.3833)", "charge": -1, "unpaired_electrons": 1, "guest's_distance_from_that_site_in_r²SCAN_Å": 1.37, "masses_amu": {"H": 1.0, "N": 14.0}, "1e20_per_cm3_as_percent_of_the_atoms": 0.1}, "series": ["Defects on N's site in AlN, at a charge of −1, as scatterers of heat", "H on N's site in AlN, at each charge, as a scatterer of heat", "H on N's site in different crystals, at a charge of −1, as a scatterer of heat"], "method": {"programs": "VASP 6.6.1 for the forces, phono3py 4.13 for three-phonon scattering and the Boltzmann equation, FourPhonon 1.3 for four-phonon scattering, and our own scripts for the sum over the three lowest branches, isotope scattering (by Tamura's formula), relaxations, force constants and T-matrix", "steps": ["The defect's spin and starting structure were taken from a separate search of ours in VASP, among several structures. By that search's energies in r²SCAN, set against HSE06's band edges, this is its stable charge for Fermi levels from 4.86 to 5.35 eV above the valence-band top, in a gap of 5.6 eV.", "It was relaxed in r²SCAN in supercells of 72 and 192 sites, and from r²SCAN's structure in HSE06 and in PBEsol in 72, each at that method's own lattice constants, in a uniform background charge, with its spin held. Since one k-point can distort a defect in the small supercell, r²SCAN relaxed it there with 3 symmetric ones, and the force that one alone then leaves was taken out of the other two methods' relaxations. Its distances and stretching constants are given for the large supercell in r²SCAN, and for the small one in the other two. ", "In each of those, force constants were calculated for the guest and its first neighbours, and for any far-moved or spin-bearing atoms and their neighbours, by moves of ±0.02 Å, with symmetry used for equivalent atoms. In r²SCAN's small supercell that was done for the nearest 22 atoms, out to about the second neighbours, and every method takes the outer ones' part from there. HSE06 and PBEsol take the change from the small supercell to the large one from r²SCAN. Further out, to about 9 Å, the change in the force constants comes from the defect's strain and the pure crystal's third-order constants.", "Each phonon's rate of scattering is the T-matrix's, which holds to all orders for one defect in an endless crystal (after Mingo and others, 2010). It's averaged over the defect's orientations, multiplied by the concentration, and added to the phonon's other rates. A rate that is given for a frequency is a weighted mean over the phonons within about 12% of it, each scaled to it as the fourth power (or within about 20% and as the square, for the pure crystal's). So near a sharp resonance it can be far from the rate at that very frequency. Mass and bonds interfere, so their separate parts don't add up to the whole. A resonance here is a frequency at which one scattering channel's phase shift rises through an odd multiple of π/2, where that channel scatters as strongly as it can. It may be sharp or very broad, and is counted only if the shift goes on by at least 0.1π before it falls back. The shifts are found with the crystal's spectrum smoothed over about 0.2% of its highest frequency, so a resonance that needs a sharper feature of that spectrum, such as a flat band's edge, isn't counted. In 200 tests on coarser grids of frequencies and wavevectors, 96% gave the same result within 3%. In the others the lowest resonance moved by up to 60%, or was found on only one grid.", "The pure crystal was relaxed in each method, at 0 K and with no thermal expansion. HSE06's was relaxed in r²SCAN with the hybrid's change in the forces and stress added, as found in a supercell of 72 atoms.", "Its harmonic force constants come from moving each atom by ±0.02 Å, in r²SCAN in a supercell of 192 atoms. HSE06's and PBEsol's are those, plus the method's own difference from r²SCAN in 72 atoms. Each supercell has one k-point, away from Γ, and a cutoff of 420 eV. The dipoles' long-range part has VASP's Born charges in PBEsol, and the electronic permittivity in r²SCAN from our DFT code. It's multiplied by 1.01 in HSE06 and 0.92 in PBEsol, as fitted to their distant force constants.", "Its third- and fourth-order constants were fitted to the forces in small, randomly shaken supercells, in r²SCAN and in PBEsol. HSE06 has no fit of its own. It takes r²SCAN's, with the third order multiplied by 0.99, the ratio of the two methods' cubic forces in one shaken supercell.", "The conductivity is the lattice's alone, with three-phonon, four-phonon and natural isotope scattering, and is a mean over directions unless one is named. Relaxation times were summed over a mesh of 10,625 wavevectors, except in the three lowest branches, which our own script summed over 6,000 distinct ones that crowd towards Γ. There the three- and four-phonon rates are interpolated, with the three-phonon ones near Γ calculated on meshes two and four times as fine. For longer waves than were calculated, both are taken to fall as the square of the frequency. What the full solution of the Boltzmann equation adds to the relaxation times' result was taken from a mesh of 2,025 wavevectors, and the tunnelling between branches was added."], "known_error": "This method missed our pass mark against measurements at 300 K. For 11 impurities that give few free carriers, r²SCAN's added thermal resistivity is typically off by a factor of 1.6, either way, where the mark was 1.5. The worst three are off by 2.5 to 3, and the conductivity itself typically by 22%. Of 21 pairs of their samples that differ clearly, 15 are in the right order. A twelfth impurity gave no result. It's much worse for dopants that give free carriers. For five in Si, 3C-SiC and GaN, the measured added resistivity is typically four times r²SCAN's, and can be far more, probably because the carriers' own scattering is left out. So these values aren't those of a crystal with that many free carriers. The change in the force constants is cut off beyond the nearest atoms, in every method alike. Against r²SCAN's own forces for a frozen sound wave, on ten dopants, that put the bonds' part of the scattering off by about 10% in the middle of the acoustic band, and by a typical factor of 1.5 (2.7 at worst) at the lowest frequencies tested, either way. Against published calculations of 12 defects, r²SCAN's added resistivity is within 40% for nine. For three shallow dopants it's about two to four times smaller than theirs, which we haven't explained."}, "results": {"r²SCAN": {"mean_conductivity_at_300_K_without_free_carriers_W_per_m_K": {"pure": 339, "1e17 per cm³": 337, "1e18 per cm³": 320, "1e19 per cm³": 241, "1e20 per cm³": 100, "1e21 per cm³": 26.6}, "defects_per_cm3_that_lower_it_by": {"a tenth": 2.1e+18, "half": 3.2e+19}, "with_1e20_defects_per_cm3": {"fall_at_300_K_percent": 70, "added_thermal_resistivity_at_300_K_m_K_per_kW": 7.0, "conductivity_at_300_K_with_part_of_the_scattering_W_per_m_K": {"the change of mass alone": 319, "the change of the bonds alone": 101}, "other_conductivities_W_per_m_K": {"across c, at 300 K": {"pure": 347, "with_defects": 99.7}, "along c, at 300 K": {"pure": 324, "with_defects": 101}, "at 200 K": {"pure": 724, "with_defects": 126}, "at 400 K": {"pure": 219, "with_defects": 84.4}, "at 600 K": {"pure": 129, "with_defects": 64.6}, "with boundaries that limit free paths to 20 nm, at 300 K": {"pure": 36.8, "with_defects": 26.2}, "with boundaries that limit free paths to 100 nm, at 300 K": {"pure": 103, "with_defects": 48.8}, "with boundaries that limit free paths to 1000 nm, at 300 K": {"pure": 227, "with_defects": 69.3}}, "below_which_half_of_the_heat_is_carried_by_relaxation_times_at_300_K": {"frequency_THz": {"pure": 5.4}, "free_path_nm": {"pure": 280}}, "mean_scattering_rates_of_phonons_at_300_K_per_ns": {"2 THz": {"by_their_mass_alone": 0.024, "in_the_pure_crystal": 3.2}, "3 THz": {"by_their_mass_alone": 0.12, "in_the_pure_crystal": 7.0}, "4 THz": {"by_the_defects": 110, "by_their_mass_alone": 0.35, "by_their_bonds_alone": 200}, "6 THz": {"by_their_mass_alone": 1.6, "in_the_pure_crystal": 32}, "8 THz": {"by_the_defects": 120, "by_their_mass_alone": 7.4, "by_their_bonds_alone": 110, "in_the_pure_crystal": 63}, "12 THz": {"by_the_defects": 170, "by_their_mass_alone": 6.0}}}, "lowest_resonance": {"frequency_THz": 3.2}, "the_guest's_neighbours": [{"to": "1 Al", "distance_Å": 1.69, "stretching_constant_eV_per_Å2": 4.9}, {"to": "1 Al", "distance_Å": 1.92, "stretching_constant_eV_per_Å2": 0.3}, {"to": "1 Al", "distance_Å": 1.94, "stretching_constant_eV_per_Å2": 0.1}, {"to": "2 N", "distance_Å": 2.34, "stretching_constant_eV_per_Å2": 2.7}, {"to": "1 Al", "distance_Å": 2.42, "stretching_constant_eV_per_Å2": -1.1}, {"to": "1 N", "distance_Å": 2.44, "stretching_constant_eV_per_Å2": 2.7}, {"to": "1 Al", "distance_Å": 2.45, "stretching_constant_eV_per_Å2": -1.1}, {"to": "1 N", "distance_Å": 2.48, "stretching_constant_eV_per_Å2": 2.4}, {"to": "1 Al", "distance_Å": 3.15, "stretching_constant_eV_per_Å2": 0.0}], "N's_neighbours_in_the_pure_crystal": [{"to": "3 Al", "distance_Å": 1.89, "stretching_constant_eV_per_Å2": 9.0}, {"to": "1 Al", "distance_Å": 1.9, "stretching_constant_eV_per_Å2": 8.2}], "principal_stiffnesses_against_moving_that_atom_alone_eV_per_Å2": {"H": [3.6, 4.3, 8.4], "N in the pure crystal": [21.3, 22.4, 22.4]}}, "HSE06": {"mean_conductivity_at_300_K_without_free_carriers_W_per_m_K": {"pure": 334, "1e17 per cm³": 332, "1e18 per cm³": 315, "1e19 per cm³": 237, "1e20 per cm³": 98.6, "1e21 per cm³": 26.1}, "defects_per_cm3_that_lower_it_by": {"a tenth": 2e+18, "half": 3.1e+19}, "with_1e20_defects_per_cm3": {"fall_at_300_K_percent": 71, "added_thermal_resistivity_at_300_K_m_K_per_kW": 7.1, "conductivity_at_300_K_with_part_of_the_scattering_W_per_m_K": {"the change of mass alone": 315, "the change of the bonds alone": 99.5}, "other_conductivities_W_per_m_K": {"across c, at 300 K": {"pure": 342, "with_defects": 98.1}, "along c, at 300 K": {"pure": 320, "with_defects": 99.6}, "at 200 K": {"pure": 712, "with_defects": 124}, "at 400 K": {"pure": 216, "with_defects": 83.1}, "at 600 K": {"pure": 127, "with_defects": 63.6}, "with boundaries that limit free paths to 20 nm, at 300 K": {"pure": 36.8, "with_defects": 26.0}, "with boundaries that limit free paths to 100 nm, at 300 K": {"pure": 102, "with_defects": 48.2}, "with boundaries that limit free paths to 1000 nm, at 300 K": {"pure": 224, "with_defects": 68.2}}, "below_which_half_of_the_heat_is_carried_by_relaxation_times_at_300_K": {"frequency_THz": {"pure": 5.3}, "free_path_nm": {"pure": 280}}, "mean_scattering_rates_of_phonons_at_300_K_per_ns": {"2 THz": {"by_their_mass_alone": 0.025, "in_the_pure_crystal": 3.3}, "3 THz": {"by_their_mass_alone": 0.12, "in_the_pure_crystal": 7.1}, "4 THz": {"by_the_defects": 120, "by_their_mass_alone": 0.35, "by_their_bonds_alone": 210}, "6 THz": {"by_their_mass_alone": 1.6, "in_the_pure_crystal": 32}, "8 THz": {"by_the_defects": 120, "by_their_mass_alone": 7.4, "by_their_bonds_alone": 110, "in_the_pure_crystal": 65}, "12 THz": {"by_the_defects": 170, "by_their_mass_alone": 5.7}}}, "lowest_resonance": {"frequency_THz": 3.2}, "the_guest's_neighbours": [{"to": "1 Al", "distance_Å": 1.7, "stretching_constant_eV_per_Å2": 4.7}, {"to": "1 Al", "distance_Å": 1.95, "stretching_constant_eV_per_Å2": 0.0}, {"to": "1 Al", "distance_Å": 1.97, "stretching_constant_eV_per_Å2": 0.0}, {"to": "2 N", "distance_Å": 2.33, "stretching_constant_eV_per_Å2": 2.7}, {"to": "2 Al", "distance_Å": 2.4, "stretching_constant_eV_per_Å2": -1.2}, {"to": "2 N", "distance_Å": 2.45, "stretching_constant_eV_per_Å2": 2.7}, {"to": "1 Al", "distance_Å": 3.18, "stretching_constant_eV_per_Å2": -0.1}], "N's_neighbours_in_the_pure_crystal": [{"to": "3 Al", "distance_Å": 1.89, "stretching_constant_eV_per_Å2": 8.8}, {"to": "1 Al", "distance_Å": 1.9, "stretching_constant_eV_per_Å2": 7.9}], "principal_stiffnesses_against_moving_that_atom_alone_eV_per_Å2": {"H": [3.4, 4.2, 8.5], "N in the pure crystal": [21.2, 22.4, 22.4]}}, "PBEsol": {"mean_conductivity_at_300_K_without_free_carriers_W_per_m_K": {"pure": 308, "1e17 per cm³": 307, "1e18 per cm³": 294, "1e19 per cm³": 228, "1e20 per cm³": 98.4, "1e21 per cm³": 27.4}, "defects_per_cm3_that_lower_it_by": {"a tenth": 2.6e+18, "half": 3.7e+19}, "with_1e20_defects_per_cm3": {"fall_at_300_K_percent": 68, "added_thermal_resistivity_at_300_K_m_K_per_kW": 6.9, "conductivity_at_300_K_with_part_of_the_scattering_W_per_m_K": {"the change of mass alone": 290, "the change of the bonds alone": 98.1}, "other_conductivities_W_per_m_K": {"across c, at 300 K": {"pure": 314, "with_defects": 98.2}, "along c, at 300 K": {"pure": 297, "with_defects": 98.9}, "at 200 K": {"pure": 644, "with_defects": 126}, "at 400 K": {"pure": 201, "with_defects": 82.1}, "at 600 K": {"pure": 118, "with_defects": 62.2}, "with boundaries that limit free paths to 20 nm, at 300 K": {"pure": 35.5, "with_defects": 25.2}, "with boundaries that limit free paths to 100 nm, at 300 K": {"pure": 97.6, "with_defects": 46.6}, "with boundaries that limit free paths to 1000 nm, at 300 K": {"pure": 211, "with_defects": 67.6}}, "below_which_half_of_the_heat_is_carried_by_relaxation_times_at_300_K": {"frequency_THz": {"pure": 5.2}, "free_path_nm": {"pure": 260}}, "mean_scattering_rates_of_phonons_at_300_K_per_ns": {"2 THz": {"by_their_mass_alone": 0.029, "in_the_pure_crystal": 3.7}, "3 THz": {"by_their_mass_alone": 0.14, "in_the_pure_crystal": 7.8}, "4 THz": {"by_their_mass_alone": 0.4, "in_the_pure_crystal": 15}, "6 THz": {"by_their_mass_alone": 1.9, "in_the_pure_crystal": 36}, "8 THz": {"by_their_mass_alone": 8.1, "by_their_bonds_alone": 120, "in_the_pure_crystal": 70}, "12 THz": {"by_their_mass_alone": 5.7, "in_the_pure_crystal": 180}}}, "the_guest's_neighbours": [{"to": "1 Al", "distance_Å": 1.73, "stretching_constant_eV_per_Å2": 4.2}, {"to": "2 Al", "distance_Å": 1.96, "stretching_constant_eV_per_Å2": 0.2}, {"to": "2 N", "distance_Å": 2.31, "stretching_constant_eV_per_Å2": 2.6}, {"to": "2 Al", "distance_Å": 2.4, "stretching_constant_eV_per_Å2": -1.0}, {"to": "2 N", "distance_Å": 2.46, "stretching_constant_eV_per_Å2": 2.3}, {"to": "1 Al", "distance_Å": 3.19, "stretching_constant_eV_per_Å2": -0.1}], "N's_neighbours_in_the_pure_crystal": [{"to": "3 Al", "distance_Å": 1.89, "stretching_constant_eV_per_Å2": 8.8}, {"to": "1 Al", "distance_Å": 1.9, "stretching_constant_eV_per_Å2": 7.9}], "principal_stiffnesses_against_moving_that_atom_alone_eV_per_Å2": {"H": [3.2, 4.0, 7.7], "N in the pure crystal": [19.9, 21.1, 21.1]}}}, "structure": {"host": {"cell_in_Å": {"r²SCAN": {"a": 3.105, "c": 4.976}, "HSE06": {"a": 3.104, "c": 4.975}, "PBEsol": {"a": 3.113, "c": 4.982}}, "sites_in_r²SCAN": [["Al", "2b", 0.3333, 0.6667, 0.0017], ["N", "2b", 0.3333, 0.6667, 0.3833]], "starting_structure": "a measured one from the Crystallography Open Database"}, "the_guest's_place_in_r²SCAN_as_fractions_of_the_cell": [0.121, 0.89, 0.242], "nearby_atoms_in_r²SCAN_in_Å_from_the_guest_with_x_along_a_and_y_in_the_plane_of_a_and_b": [["H", 0.0, 0.0, 0.0], ["Al", 0.97, -0.6, -1.25], ["Al", -0.44, -1.34, 1.3], ["Al", 0.91, 1.07, 1.33], ["N", -0.57, 2.14, 0.73], ["N", -2.14, -0.61, 0.72], ["Al", -0.53, 2.06, -1.17], ["N", 1.03, 1.21, -1.85], ["Al", -2.06, -0.6, -1.17], ["N", -0.56, -1.53, -1.86], ["Al", -2.09, 1.19, 1.3], ["N", -2.09, 1.19, -1.79], ["Al", 2.47, -1.47, 1.29], ["N", 2.5, 2.03, 0.71], ["N", -0.53, -3.22, 0.7]]}, "notes": {"on all the methods": ["These values are for this defect alone, spread at random, with no clusters or precipitates. The higher concentrations may be far more than the crystal can dissolve.", "A charged defect comes with free carriers or with other defects that balance its charge, and their own scattering is left out, as is any heat that carriers conduct. For a shallow dopant, the free carriers can scatter more than the dopant does.", "The charge's pull on the ions is included only within the supercell. In 16 tests in r²SCAN, carrying it on to 11 Å by Coulomb's law typically raised the added resistivity by about 10% (from −4 to +21%), so it's probably a little low here, unless other charges screen that pull. The rates at the lowest frequencies typically rose by half, and at most nearly threefold, while some others fell. In 56 more tests it moved the lowest resonance by over 10% in about a tenth, and at most by a factor of two.", "Scattering by the defect's spin, or by its hopping between equivalent distortions, is left out.", "In r²SCAN the guest has moved 1.4 Å off the site of the N that it replaces, so it isn't a plain substitution, and is more like an interstitial beside a vacancy.", "Spin–orbit coupling is left out.", "In r²SCAN, the added resistivity at 1e20 per cm³ changes by 2.1% without the finest mesh of wavevectors, by relaxation times, and by 19% if the second neighbours' own force constants come from the strain alone. So the change in the bonds reaches far, and some of it probably lies beyond the atoms that were moved.", "In the small supercell, one k-point leaves a force of up to 0.14 eV/Å in r²SCAN on the structure that was relaxed with several. So the defect feels its periodic images strongly there, and the other methods' differences from r²SCAN are less sure.", "The pure crystal's own force constants and scattering rates were calculated once beforehand, in 203 core-hours, which the runs below leave out.", "VASP prints its BRMIX warning once in a charged cell's first, rough run, since that starts from neutral atoms' density. That one is harmless."], "on HSE06": ["One distortion of the atoms around the defect is nearly unstable, with 4.7% of its stiffness in the pure crystal. Small errors in the force constants then matter much, so these values are rough."]}, "run_times": ["r²SCAN relaxation in VASP, 3 runs (72 to 192 atoms): 447 to 1,613 s each on 32 vCPUs (Intel Xeon).", "r²SCAN relaxation in VASP (72 atoms): 134 s on 16 vCPUs (AMD EPYC).", "r²SCAN force constants in VASP, 5 runs (72 atoms): 657 to 2,473 s each on 16 vCPUs (AMD EPYC, Intel Xeon).", "the change in the force constants, and the supercell's stability, 4 runs: 1 to 2 s each on 4 vCPUs (AMD EPYC, Intel Xeon).", "r²SCAN force constants in VASP, 5 runs (192 atoms): 1,715 to 2,669 s each on 32 vCPUs (AMD EPYC, Intel Xeon).", "the T-matrix, and the Boltzmann equation in phono3py, 3 runs: 257 to 315 s each on 16 vCPUs (AMD EPYC).", "the scattering's phase shifts, for any resonances, 3 runs: 54 to 70 s each on 16 vCPUs (AMD EPYC, Intel Xeon).", "HSE06 relaxation in VASP (72 atoms): 1,033 s on 16 vCPUs (Intel Xeon).", "HSE06 single point, with the orbitals' phases, in VASP (72 atoms): 356 s on 16 vCPUs (AMD EPYC).", "HSE06 force constants in VASP, 3 runs (72 atoms): 1,059 to 1,867 s each on 16 vCPUs (AMD EPYC, Intel Xeon).", "PBEsol relaxation in VASP (72 atoms): 201 s on 16 vCPUs (AMD EPYC).", "PBEsol force constants in VASP (72 atoms): 799 s on 16 vCPUs (AMD EPYC)."]}